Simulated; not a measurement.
{"material": "amorphous SiO₂/largely crystalline HfO₂ with an oxide layer of 75% Sm and 25% Ga", "family": "dipole layers between amorphous silica and largely crystalline hafnia", "design": {"dopant": "Sm", "codopant": "Ga", "share": 25}, "added_cations_1e14_per_cm2": {"Ga": 1.81, "Sm": 5.44}, "method": "Learned potentials made this structure. NEP89 quenched the two films, and PET-MAD relaxed them, and then, with every mass set to 25 u, melted the middle of the stack at 5000 K, held it at 3200 K for 4.5 ps, cooled it to 1400 K in 9 ps and then to 100 K, and relaxed it. r²SCAN in our DFT code at 500 eV (PAW, Γ point, dipole correction) then relaxed it for up to 12 steps, towards 0.12 eV/Å. Atoms tagged 0 stayed where the potentials put them, and those tagged 2 moved as one body. The undoped stacks' and crystalline oxides' values were calculated beforehand in our DFT code, with the same PAW files. A threshold shift is the vacuum step of a blank, which is the same stack with a layer of HfO₂, less this stack's. The learned potential is poor for open 4f shells, so it melted Y in place of Sm, and only the DFT relaxation tells the two apart. There Sm is trivalent, with its 4f electrons held in the core, so their levels are left out of the gap.", "check_against_measurements": "This method missed its check: for six elements, differences between mean shifts were 0.32 V off, where 0.25 was allowed and predicting no change gives 0.44. That supports a large change's direction, and not its size. The other quantities are unchecked. No measured shift was compared for Ga. No measured shift was compared for Sm.", "limits": "There is no silicon channel, gate metal or fixed charge, and the layer was put at the interface by hand. The potentials have no explicit long-range electrostatics. PET-MAD's energies favour large dipoles more than r²SCAN's do, so it probably exaggerates differences between layers. The slab's free faces can set its gap. The melt's height is fixed by an assumed volume for each oxide, which the added thickness mostly repeats.", "note": "This is one small glass. Its step scatters from glass to glass by 0.6 to 1.2 V, depending on the layer, so only the mean of many is a prediction. A state's shares are as our DFT code divides it among the atoms, and another division would give other shares.", "caution": "Some of these results are doubtful; see the notes after them.", "zero_of_the_shifts": "The blank only adds HfO₂ to HfO₂, which should shift nothing, yet its vacuum step lies 0.26 ± 0.05 V from that of the stack with no layer, for an unknown cause. So the zero of these shifts is unsure by about that much, and those from the blank were mostly more negative than the measured ones.", "threshold_shift_of_all_cells_V": {"mean": -0.354, "standard_error": 0.072, "cells": 126, "mean_from_the_stack_with_no_layer": -0.102}, "r2SCAN": {"vacuum_step_hafnia_less_silica_eV": -0.066, "slab_gap_eV": 3.783, "highest_filled_state_shares": {"O": 0.95, "Si": 0.0, "Hf": 0.01, "Sm": 0.03, "Ga": 0.01}, "lowest_empty_state_shares": {"O": 0.68, "Si": 0.29, "Hf": 0.0, "Sm": 0.02, "Ga": 0.01}, "threshold_shift_V": -1.56, "largest_force_left_eV_per_angstrom": 0.109, "dopants": {"Ga": {"effective_coordination_number": 3.99, "oxygen_bond_angstrom": 1.872, "share_of_its_oxygens_on_Si": 0.0, "share_of_its_oxygens_on_Hf": 0.43}, "Sm": {"effective_coordination_number": 5.29, "oxygen_bond_angstrom": 2.314, "share_of_its_oxygens_on_Si": 0.42, "share_of_its_oxygens_on_Hf": 0.5}}, "Si_O_Si_bridges": 41, "oxygens_on_one_Si": 13, "O_O_bonds": 0}, "structure_from_the_learned_potentials": {"cell_angstrom": [10.5, 10.5, 29.0], "elements": "O O O Si O Si Si Si O O O O O O Si O Si Si O O O O O O Si O Si O O Si Si Si O Si O O O Si Si O O O O O O O O Si O O O Si O Si O O O O O O Si O Si O Si O Si O Si O Si O O O O O O O Hf O O O O O O Hf Hf Hf O Hf O Hf O O Hf O O O O O O O O O O Hf O O Hf O O O O Hf O Hf Hf O O O O Hf O Hf O O Hf O O O Hf Hf O O Hf Hf Hf Hf O Hf Hf O O Hf O Sm Ga Sm O O O Sm O O Sm O O O O Ga Sm O O Sm", "tags": "10100011111111100111100011000101010111110011101110101110000000100111000011211211212212221111122212121121122211221111222221211221111121222221222111111111111111111111", "positions_angstrom": [[5.33, 10.144, 13.401], [4.009, 0.845, 5.674], [1.478, 2.707, 12.105], [4.506, 9.771, 5.789], [3.148, 3.468, 6.141], [2.521, 4.906, 6.738], [3.203, 5.281, 9.692], [9.307, 2.935, 9.141], [5.266, 7.674, 15.672], [0.497, 6.999, 12.331], [6.017, 4.326, 15.411], [0.878, 4.783, 13.609], [1.958, 6.021, 10.324], [6.562, 7.731, 11.144], [4.421, 0.652, 14.441], [4.399, 2.02, 8.034], [7.486, 9.611, 5.98], [4.047, 2.238, 9.641], [0.707, 3.824, 16.658], [2.73, 1.342, 10.123], [7.583, 10.09, 11.919], [7.993, 0.663, 5.839], [10.472, 0.589, 6.224], [8.596, 8.468, 5.566], [6.977, 10.275, 13.409], [9.39, 5.029, 11.696], [9.773, 7.464, 6.122], [3.448, 8.718, 5.078], [9.188, 4.302, 8.251], [0.796, 3.115, 13.559], [3.411, 1.947, 6.737], [10.201, 5.739, 12.913], [0.634, 7.739, 5.232], [1.673, 2.525, 10.54], [2.069, 1.305, 7.395], [0.525, 1.057, 16.587], [2.87, 8.076, 11.773], [7.302, 9.136, 10.656], [1.578, 7.4, 11.189], [8.317, 3.069, 10.387], [2.666, 6.396, 6.03], [0.243, 10.16, 8.619], [8.678, 8.83, 9.822], [2.871, 3.654, 9.993], [4.332, 5.746, 13.642], [9.349, 5.873, 6.049], [6.132, 9.806, 9.716], [1.42, 2.378, 16.335], [0.709, 8.191, 10.092], [8.902, 1.745, 8.117], [7.318, 1.05, 14.324], [9.834, 4.478, 6.763], [4.591, 5.738, 10.414], [7.952, 4.378, 11.289], [0.342, 2.679, 9.674], [1.863, 9.152, 6.918], [10.144, 7.732, 7.699], [6.03, 9.548, 5.208], [9.42, 3.087, 5.958], [0.948, 4.583, 6.912], [9.185, 1.55, 6.517], [3.348, 5.159, 8.095], [6.0, 6.572, 10.122], [7.209, 9.273, 7.543], [2.166, 7.961, 5.804], [7.101, 5.392, 10.293], [10.131, 8.708, 9.049], [2.307, 7.655, 14.984], [1.078, 0.036, 7.279], [4.611, 9.432, 7.387], [5.838, 8.989, 8.341], [5.655, 7.423, 8.73], [8.345, 3.941, 16.827], [6.075, 5.724, 18.026], [1.657, 4.261, 23.87], [5.785, 2.538, 18.036], [8.173, 1.038, 19.684], [4.096, 0.752, 23.92], [7.06, 10.042, 16.289], [8.247, 8.437, 16.784], [1.692, 2.514, 21.913], [8.779, 6.223, 18.886], [1.656, 0.761, 23.866], [6.909, 7.755, 23.871], [2.876, 4.156, 19.585], [5.534, 4.255, 22.397], [0.286, 4.258, 22.394], [8.202, 6.004, 23.494], [0.569, 7.779, 20.174], [6.784, 2.494, 19.832], [1.762, 2.548, 14.719], [1.95, 5.9, 19.826], [3.285, 9.607, 17.813], [4.099, 4.254, 23.921], [5.533, 0.753, 22.398], [9.347, 0.757, 23.922], [0.662, 9.471, 18.103], [1.694, 9.506, 21.912], [8.132, 3.941, 19.487], [9.35, 4.256, 23.92], [0.77, 5.93, 18.19], [2.835, 2.11, 17.148], [9.665, 2.509, 22.104], [0.415, 4.37, 20.297], [6.156, 7.747, 20.051], [8.2, 9.504, 23.496], [9.67, 9.509, 22.107], [4.417, 2.504, 22.107], [9.788, 0.598, 18.422], [3.59, 5.84, 16.777], [6.944, 6.006, 21.911], [9.668, 6.006, 22.101], [0.035, 2.483, 18.711], [7.013, 5.798, 19.781], [8.325, 0.77, 16.995], [9.792, 4.344, 18.311], [8.199, 2.506, 23.497], [4.419, 9.503, 22.104], [6.945, 9.5, 21.913], [6.908, 4.258, 23.867], [1.658, 7.755, 23.864], [4.266, 0.896, 17.932], [1.695, 6.003, 21.908], [9.132, 7.991, 15.004], [9.192, 6.171, 14.081], [4.419, 6.004, 22.104], [0.283, 0.759, 22.397], [5.662, 0.741, 20.258], [3.018, 0.928, 19.6], [5.772, 4.266, 20.368], [2.012, 9.468, 19.632], [1.748, 2.548, 19.832], [9.35, 7.754, 23.917], [0.565, 0.562, 20.243], [0.286, 7.755, 22.392], [5.537, 7.753, 22.397], [2.95, 6.003, 23.493], [2.949, 2.505, 23.495], [4.099, 7.753, 23.921], [9.916, 7.745, 18.313], [2.95, 9.502, 23.495], [6.942, 2.504, 21.914], [6.906, 0.754, 23.867], [7.024, 9.694, 19.808], [3.081, 7.588, 19.515], [4.948, 3.815, 12.729], [4.892, 5.847, 15.416], [7.977, 3.117, 14.721], [7.137, 3.972, 12.627], [0.059, 7.45, 16.379], [9.77, 2.745, 13.688], [1.616, 5.859, 15.963], [3.088, 10.261, 14.514], [5.98, 9.762, 18.036], [4.664, 7.63, 17.836], [4.456, 2.12, 13.828], [8.832, 9.219, 19.197], [7.435, 9.054, 14.38], [5.116, 2.656, 10.695], [6.48, 4.102, 17.196], [1.445, 9.511, 15.812], [5.134, 0.554, 15.946], [10.27, 9.39, 14.494], [3.893, 8.111, 13.717]]}, "structure_after_r2SCAN": {"cell_angstrom": [10.5, 10.5, 29.0], "elements": "O O O Si O Si Si Si O O O O O O Si O Si Si O O O O O O Si O Si O O Si Si Si O Si O O O Si Si O O O O O O O O Si O O O Si O Si O O O O O O Si O Si O Si O Si O Si O Si O O O O O O O Hf O O O O O O Hf Hf Hf O Hf O Hf O O Hf O O O O O O O O O O Hf O O Hf O O O O Hf O Hf Hf O O O O Hf O Hf O O Hf O O O Hf Hf O O Hf Hf Hf Hf O Hf Hf O O Hf O Sm Ga Sm O O O Sm O O Sm O O O O Ga Sm O O Sm", "tags": "10100011111111100111100011000101010111110011101110101110000000100111000011211211212212221111122212121121122211221111222221211221111121222221222111111111111111111111", "positions_angstrom": [[5.176, 10.211, 13.233], [4.009, 0.845, 5.674], [1.567, 2.564, 12.073], [4.506, 9.771, 5.789], [3.148, 3.468, 6.141], [2.521, 4.906, 6.738], [3.206, 5.23, 9.69], [9.326, 2.929, 9.134], [5.148, 7.638, 15.568], [0.564, 6.914, 12.296], [5.836, 4.278, 15.179], [0.86, 4.645, 13.446], [1.91, 5.916, 10.271], [6.563, 7.714, 11.123], [4.214, 0.637, 14.32], [4.399, 2.02, 8.034], [7.486, 9.611, 5.98], [4.085, 2.18, 9.642], [0.308, 3.723, 16.475], [2.756, 1.28, 10.062], [7.536, 10.121, 11.852], [7.993, 0.663, 5.839], [10.472, 0.589, 6.224], [8.596, 8.468, 5.566], [6.82, 10.223, 13.294], [9.422, 5.023, 11.508], [9.773, 7.464, 6.122], [3.448, 8.718, 5.078], [9.188, 4.302, 8.251], [0.796, 2.977, 13.468], [3.411, 1.947, 6.737], [10.215, 5.645, 12.774], [0.634, 7.739, 5.232], [1.708, 2.453, 10.501], [2.069, 1.305, 7.395], [0.155, 1.002, 16.367], [2.893, 8.036, 11.514], [7.28, 9.131, 10.624], [1.567, 7.325, 11.09], [8.303, 3.023, 10.35], [2.666, 6.396, 6.03], [0.243, 10.16, 8.619], [8.648, 8.842, 9.784], [2.921, 3.597, 9.992], [4.195, 5.775, 13.509], [9.349, 5.873, 6.049], [6.097, 9.806, 9.707], [1.104, 2.301, 16.3], [0.641, 8.118, 10.058], [8.902, 1.745, 8.117], [7.18, 0.926, 14.279], [9.834, 4.478, 6.763], [4.589, 5.716, 10.392], [7.961, 4.357, 11.217], [0.369, 2.676, 9.653], [1.863, 9.152, 6.918], [10.144, 7.732, 7.699], [6.03, 9.548, 5.208], [9.42, 3.087, 5.958], [0.948, 4.583, 6.912], [9.185, 1.55, 6.517], [3.348, 5.159, 8.095], [5.994, 6.554, 10.103], [7.209, 9.273, 7.543], [2.166, 7.961, 5.804], [7.092, 5.371, 10.233], [10.105, 8.712, 9.035], [2.195, 7.615, 14.825], [1.078, 0.036, 7.279], [4.611, 9.432, 7.387], [5.838, 8.989, 8.341], [5.655, 7.423, 8.73], [8.039, 3.813, 16.771], [5.839, 5.573, 17.835], [1.342, 4.134, 23.654], [5.501, 2.428, 17.844], [7.89, 0.906, 19.544], [3.781, 0.625, 23.704], [6.774, 9.89, 16.125], [8.021, 8.326, 16.582], [1.377, 2.387, 21.697], [8.5, 6.123, 18.657], [1.341, 0.634, 23.65], [6.594, 7.628, 23.655], [2.602, 4.066, 19.444], [5.219, 4.128, 22.181], [-0.03, 4.131, 22.178], [7.887, 5.877, 23.278], [0.243, 7.659, 19.973], [6.534, 2.405, 19.629], [1.666, 2.49, 14.74], [1.648, 5.786, 19.644], [3.012, 9.523, 17.706], [3.784, 4.127, 23.705], [5.218, 0.626, 22.182], [9.032, 0.63, 23.706], [0.383, 9.387, 17.914], [1.379, 9.379, 21.696], [7.895, 3.846, 19.407], [9.034, 4.129, 23.704], [0.503, 5.843, 17.978], [2.375, 2.036, 17.327], [9.35, 2.382, 21.888], [0.125, 4.274, 20.075], [5.879, 7.621, 19.835], [7.885, 9.377, 23.28], [9.355, 9.382, 21.891], [4.102, 2.377, 21.891], [9.498, 0.485, 18.257], [3.416, 5.712, 16.591], [6.629, 5.879, 21.695], [9.353, 5.879, 21.885], [-0.259, 2.364, 18.541], [6.759, 5.659, 19.59], [7.996, 0.641, 16.871], [9.525, 4.259, 18.185], [7.884, 2.379, 23.281], [4.104, 9.376, 21.888], [6.63, 9.373, 21.697], [6.593, 4.131, 23.651], [1.343, 7.628, 23.648], [4.063, 0.729, 17.957], [1.38, 5.876, 21.692], [8.888, 7.86, 14.801], [9.187, 6.013, 13.948], [4.104, 5.877, 21.888], [-0.032, 0.632, 22.181], [5.337, 0.642, 19.969], [2.755, 0.76, 19.559], [5.487, 4.138, 20.15], [1.696, 9.358, 19.482], [1.516, 2.417, 19.567], [9.035, 7.627, 23.701], [0.263, 0.435, 20.038], [-0.029, 7.628, 22.176], [5.222, 7.626, 22.181], [2.635, 5.876, 23.277], [2.634, 2.378, 23.28], [3.784, 7.626, 23.705], [9.651, 7.642, 18.094], [2.635, 9.375, 23.279], [6.627, 2.377, 21.698], [6.591, 0.628, 23.651], [6.776, 9.584, 19.626], [2.764, 7.487, 19.407], [4.944, 3.826, 12.729], [4.744, 5.833, 15.285], [8.018, 2.965, 14.676], [7.198, 3.981, 12.578], [-0.151, 7.422, 16.157], [9.78, 2.572, 13.476], [1.407, 5.762, 15.739], [2.875, 10.263, 14.268], [5.707, 9.647, 17.876], [4.422, 7.533, 17.767], [4.258, 2.127, 13.795], [8.55, 9.091, 18.996], [7.16, 8.901, 14.171], [5.184, 2.553, 10.668], [6.16, 3.966, 16.979], [1.184, 9.465, 15.593], [4.854, 0.446, 15.837], [9.971, 9.249, 14.199], [3.836, 8.123, 13.543]]}, "notes_on_the_results": {"known_limit": "Where our DFT code holds a lanthanide's 4f shell in the core, it uses pslibrary's PAW files with an added f projector. That projector was set by agreement with VASP, so a repeat in VASP isn't wholly independent. "}, "run_times": ["melt and quench of 2 cells with the learned potential PET-MAD, 64 runs (164 atoms): 3,313 to 5,301 s each on 4 vCPUs (AMD EPYC, Intel Xeon).", "r²SCAN relaxation in our DFT code, 128 runs (164 atoms): 157 to 1,051 s each on 16 vCPUs (AMD EPYC, Intel Xeon).", "HSE06 single point in our DFT code, 4 runs (164 atoms): 526 to 1,251 s each on 16 vCPUs (AMD EPYC, Intel Xeon)."]}